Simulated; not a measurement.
{"subject": "a clean grain boundary", "material": "Cu (fcc)", "boundary": "Σ73 (830)[001] symmetric tilt boundary", "method": "Plane-wave PAW DFT in our DFT code, at 0 K, without vibrations or spin–orbit coupling. The cell is a periodic bicrystal of 114 atoms, with two equivalent boundaries about 12 Å apart. r²SCAN relaxed its atoms (to 0.01 eV/Å, from a shaken start in place of the program's test for saddles) and its third vector, with the other two held at r²SCAN's bulk lattice. The boundary's energy is the bicrystal's excess over the perfect crystal, on the same k-points in the plane. The work of separation is the energy to part one boundary into two faces in the same repeat, so it has no plastic work and no larger reconstruction. The faces are as the cut leaves them, and may keep part of the boundary. r²SCAN relaxed the faces on a coarser mesh, and their energy is on the bicrystal's. The values in PBEsol and RPBE are single points on r²SCAN's structures, scaled evenly to each method's own bulk volume. The bicrystal's mesh has 72 k-points, a Gaussian smearing of 0.15 eV is extrapolated to none, and the smooth cutoff's middle is 450 eV in r²SCAN, 450 eV in PBEsol and 450 eV in RPBE. The search for lower electronic states was on for these energies.", "search": "Potentials only proposed the structures. 4,258 trials, many with annealing, varied the grains' slide and the boundary's number of atoms, in repeats of up to 2 coincidence cells. Most ran on the learned potential NEP89, and the learned potential PET-MAD ranked the best. The first two searches, which were independent, ended on the same energy. r²SCAN relaxed 4 candidates, and this is the lowest that ended soundly, or the simplest within 0.003 J/m² plus 0.7% of it. The cut is the weakest that the potential found among 112 flat and wavy ones, with the two weakest compared in r²SCAN.", "lab_check": "This sort missed its lab check, of clean boundaries in metals. The median of three of our higher-energy boundaries stood for a polycrystal. The energies were measured hot, and ours are at 0 K. Works of separation are unchecked.", "our_tests": "These are of samples from all our crystals. Of 62 boundaries searched again, about three times as long and from other seeds, 4 fell by 3 to 5% in energy and no other by over 1%. In 30, grains 1.7 times as thick changed the energy by 1.3% on average (at most 6.5%), and the excess volume by 0.03 Å (10% of its mean). Relaxing 13 again, with no symmetry and the program's own tolerances and test for saddles, left 12 within 0.5%, while one grain of the other transformed. On six, VASP's r²SCAN was within 3% of our DFT code's in the work of separation, and in the energy within 4%, or 0.003 J/m² for a twin of 0.02.", "geometry": {"relation": "The upper grain is the lower one turned by 180° about the boundary's normal.", "disorientation_deg": 41.1, "lower_grain's_directions": {"x": "[001]", "y": "[3-80]"}, "r²SCAN_lattice_constants_A": [3.576, 3.576, 3.576], "in_series": ["symmetric tilt about [001], at 41.1° (the tilt angle, which is 0° on (100))"]}, "boundary_energy_J_m2": {"r²SCAN": 1.052, "PBEsol": 1.103, "RPBE": 0.854}, "work_of_separation_J_m2": {"r²SCAN": 2.78, "PBEsol": 2.92, "RPBE": 1.92}, "agreement": "The methods agree on the sign of the boundary's energy, and span 24% of r²SCAN's value. The methods agree on the sign of the work of separation, and span 36% of r²SCAN's value.", "r²SCAN_form": {"about": "A bond joins atoms within 3.05 Å. An atom is disturbed if its nearest shells, of twelve or more atoms, lie, as a root mean square, over a tenth of the shortest bond from their places in either grain. A hole's radius is the distance from its middle to the nearest nucleus. Counts are for one boundary.", "excess_volume_A3_per_A2": 0.32, "repeat_in_coincidence_cells": 1, "repeat's_area_A2": 54.6, "the_boundary's_plane_is": "a mirror", "disturbed_atoms_per_nm2": 31.1, "net_bonds_missing_per_nm2": 16.5, "bonds_cut_in_separation_per_nm2": 53.1, "shortest_distances_A": {"bicrystal": {"Cu–Cu": 2.25}, "bulk": {"Cu–Cu": 2.53}}, "roomiest_hole's_radius_A": {"bicrystal": 2.07, "bulk": 1.79}}, "r²SCAN_sites": {"about": "The 12 most disturbed of the boundary's unlike sites, and then the bulk's.", "columns": ["element", "height_over_the_boundary_A", "in_each_repeat", "bonds", "shortest_bond_A", "mean_bond_A", "voronoi_volume_A3", "bader_charge_e"], "rows": [["Cu", 0.0, 1, 10, 2.41, 2.47, 11.5, -0.1], ["Cu", 0.0, 1, 10, 2.39, 2.46, 11.3, -0.1], ["Cu", 0.0, 1, 12, 2.6, 2.64, 13.4, 0.05], ["Cu", 0.0, 1, 14, 2.58, 2.76, 14.4, 0.12], ["Cu", 0.0, 1, 14, 2.54, 2.74, 14.0, 0.12], ["Cu", 1.13, 2, 10, 2.25, 2.46, 11.5, -0.05], ["Cu", 1.14, 2, 10, 2.28, 2.48, 11.8, -0.05], ["Cu", 1.16, 2, 10, 2.32, 2.52, 12.4, -0.06], ["Cu", 1.71, 2, 11, 2.42, 2.55, 12.6, 0.03], ["Cu", 1.56, 2, 11, 2.43, 2.55, 12.3, 0.03], ["Cu", 1.55, 2, 11, 2.43, 2.53, 12.1, 0.03], ["Cu", 2.1, 2, 12, 2.41, 2.57, 11.9, 0.0], ["Cu", "bulk", null, 12, 2.53, 2.53, 11.4, 0.0]]}, "r²SCAN_other_forms": [{"repeat_in_coincidence_cells": 2, "boundary_energy_J_m2": 1.048, "excess_volume_A3_per_A2": 0.28}, {"repeat_in_coincidence_cells": 1, "boundary_energy_J_m2": 1.054, "excess_volume_A3_per_A2": 0.3}], "r²SCAN_structure": {"about": "The relaxed bicrystal, in Cartesian Å. One boundary lies at z = 12.24, and the other at about 0.", "cell": [[3.576, 0.0, 0.0], [-1.788, 15.275, 0.0], [0.0, 0.0, 24.487]], "atoms": ["Cu 0.00 2.55 0.00", "Cu 0.00 8.16 0.00", "Cu 0.00 14.03 0.00", "Cu 1.79 4.36 0.00", "Cu 1.79 12.16 0.00", "Cu 1.79 6.59 1.13", "Cu 1.79 1.00 1.14", "Cu 0.00 10.57 1.16", "Cu 0.00 4.90 1.55", "Cu 1.79 14.55 1.56", "Cu 1.79 8.94 1.71", "Cu 0.00 12.85 2.10", "Cu 1.79 3.23 2.11", "Cu 0.00 7.27 2.56", "Cu 0.00 1.59 2.69", "Cu 1.79 11.24 2.74", "Cu 1.79 5.50 3.25", "Cu 0.00 15.14 3.29", "Cu 0.00 9.57 3.44", "Cu 0.00 3.84 3.82", "Cu 1.79 13.50 3.84", "Cu 1.79 7.87 4.14", "Cu 1.79 2.17 4.39", "Cu 0.00 11.87 4.44", "Cu 0.00 6.16 4.85", "Cu 0.00 0.51 4.98", "Cu 1.79 10.19 5.09", "Cu 1.79 4.45 5.50", "Cu 0.00 14.13 5.57", "Cu 0.00 8.49 5.77", "Cu 0.00 2.79 6.10", "Cu 1.79 12.49 6.15", "Cu 1.79 6.78 6.47", "Cu 1.79 1.14 6.68", "Cu 0.00 10.82 6.74", "Cu 0.00 5.08 7.15", "Cu 1.79 14.76 7.27", "Cu 1.79 9.12 7.40", "Cu 1.79 3.41 7.80", "Cu 0.00 13.11 7.86", "Cu 0.00 7.40 8.10", "Cu 0.00 1.77 8.40", "Cu 1.79 11.44 8.42", "Cu 1.79 5.71 8.80", "Cu 1.79 0.13 8.95", "Cu 0.00 9.78 8.99", "Cu 0.00 4.03 9.50", "Cu 1.79 13.69 9.55", "Cu 1.79 8.00 9.69", "Cu 0.00 12.05 10.14", "Cu 1.79 2.42 10.14", "Cu 0.00 6.33 10.53", "Cu 0.00 0.72 10.69", "Cu 1.79 10.37 10.70", "Cu 1.79 4.70 11.09", "Cu 0.00 14.28 11.10", "Cu 0.00 8.68 11.12", "Cu 1.79 12.72 12.24", "Cu 1.79 7.11 12.24", "Cu 1.79 1.25 12.24", "Cu 0.00 10.91 12.24", "Cu 0.00 3.11 12.24", "Cu 0.00 8.68 13.37", "Cu 0.00 14.28 13.39", "Cu 1.79 4.70 13.40", "Cu 1.79 10.37 13.79", "Cu 0.00 0.72 13.80", "Cu 0.00 6.33 13.96", "Cu 1.79 2.42 14.35", "Cu 0.00 12.05 14.35", "Cu 1.79 8.00 14.80", "Cu 1.79 13.69 14.94", "Cu 0.00 4.03 14.98", "Cu 0.00 9.78 15.50", "Cu 1.79 0.13 15.53", "Cu 1.79 5.71 15.69", "Cu 1.79 11.44 16.06", "Cu 0.00 1.77 16.09", "Cu 0.00 7.40 16.39", "Cu 0.00 13.11 16.63", "Cu 1.79 3.41 16.68", "Cu 1.79 9.12 17.09", "Cu 1.79 14.76 17.22", "Cu 0.00 5.08 17.33", "Cu 0.00 10.82 17.75", "Cu 1.79 1.14 17.81", "Cu 1.79 6.78 18.02", "Cu 1.79 12.49 18.34", "Cu 0.00 2.79 18.39", "Cu 0.00 8.49 18.71", "Cu 0.00 14.13 18.92", "Cu 1.79 4.45 18.98", "Cu 1.79 10.19 19.40", "Cu 0.00 0.51 19.51", "Cu 0.00 6.16 19.64", "Cu 0.00 11.87 20.05", "Cu 1.79 2.17 20.10", "Cu 1.79 7.87 20.34", "Cu 1.79 13.50 20.64", "Cu 0.00 3.84 20.67", "Cu 0.00 9.57 21.04", "Cu 0.00 15.14 21.20", "Cu 1.79 5.50 21.23", "Cu 1.79 11.24 21.75", "Cu 0.00 1.59 21.79", "Cu 0.00 7.27 21.93", "Cu 1.79 3.23 22.38", "Cu 0.00 12.85 22.38", "Cu 1.79 8.94 22.77", "Cu 1.79 14.55 22.93", "Cu 0.00 4.90 22.94", "Cu 0.00 10.57 23.33", "Cu 1.79 1.00 23.34", "Cu 1.79 6.59 23.36"]}, "run_times": ["search for the boundary's low forms, on the learned potential NEP89 (in LAMMPS) and the learned potential PET-MAD, 4 runs: 1,206 to 1,904 s each on 16 vCPUs (AMD EPYC).", "r²SCAN relaxation of the bulk, in our DFT code (1 atoms): 13 s on 16 vCPUs (AMD EPYC).", "r²SCAN relaxation of one form of the boundary, with single points of it and of the perfect crystal, in our DFT code (230 atoms): 541 s on 32 vCPUs (AMD EPYC).", "r²SCAN relaxation of one form of the boundary, with single points of it and of the perfect crystal, in our DFT code, 3 runs (114 to 120 atoms): 430 to 785 s each on 16 vCPUs (AMD EPYC).", "r²SCAN single points of the bicrystal and the perfect crystal, in our DFT code, 3 runs (114 to 230 atoms): 1,436 to 2,402 s each on 32 vCPUs (AMD EPYC).", "search for the weakest cut, on the learned potential PET-MAD (114 atoms): 196 s on 16 vCPUs (AMD EPYC).", "r²SCAN relaxation and single point of the cleaved cell, in our DFT code, 2 runs (114 atoms): 1,403 to 1,904 s each on 32 vCPUs (AMD EPYC).", "PBEsol relaxation of the bulk, in our DFT code (1 atoms): 12 s on 16 vCPUs (AMD EPYC).", "PBEsol single points of the bicrystal and the perfect crystal, in our DFT code (114 atoms): 1,199 s on 16 vCPUs (Intel Xeon).", "PBEsol single point of the cleaved cell, in our DFT code (114 atoms): 894 s on 32 vCPUs (AMD EPYC).", "RPBE relaxation of the bulk, in our DFT code (1 atoms): 13 s on 16 vCPUs (AMD EPYC).", "RPBE single points of the bicrystal and the perfect crystal, in our DFT code (114 atoms): 1,419 s on 16 vCPUs (AMD EPYC).", "RPBE single point of the cleaved cell, in our DFT code (114 atoms): 764 s on 32 vCPUs (AMD EPYC)."]}